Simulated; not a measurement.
{"formula": "BaSrZn2O2Se2", "space_group": "P3m1", "property": "point defect", "of": {"defect": "La on Sr's site"}, "method": {"name": "r²SCAN supercell at one k-point, searched from several starting structures in PBEsol, corrected for its size, and set against HSE06's band edges", "program": "VASP 6.6.1, with our DFT code for the band edges and the permittivity, and pydefect 0.10.1 for the correction"}, "notes": ["Charges from +1 to −1 were calculated, in a supercell of 56 atoms whose images lie 10.8 Å apart. There, at one mean-value k-point, away from Γ, VASP relaxed eleven defect structures with PBEsol, and then, with r²SCAN, the best at each charge that the defect held. A relaxation stops, often at its first step in the second functional, once it is predicted to gain under 4 meV more in the first or 8 meV in the second, and that gain is counted. One that runs out of steps may have up to 50 meV left. The size correction (after Kumagai and Oba) uses a static permittivity of 9.0 to 11.9 by axis.", "The remaining notes are on the crystal's structure and ground state.", "The gap in r²SCAN is typically 20 to 30% too narrow, by our tests."], "caution": "Some of these results are doubtful; see the notes after them.", "values": {"host_band_gap_eV": 3.14, "stable_charges": [1, 0], "transition_levels": [{"charges": "+1/0", "above_valence_band_eV": 3.11, "below_conduction_band_eV": 0.03, "kind": "shallow donor"}], "formation_energy_with_fermi_level_at_valence_band_top_eV": {"+1": -2.11, "0": 1.0}, "formation_energy_with_fermi_level_in_mid_gap_eV": -0.54, "growth_for_these_energies": {"favours_the_defect": "most", "chemical_potentials_from_elements_at_0_K_eV": {"La": -4.35, "Sr": -3.02}, "in_equilibrium_with": ["the phases into which the crystal would decompose, in its place", "elemental Zn", "solid BaSe from the Materials Project", "solid ZnO from the Materials Project", "solid SrSe from the Materials Project", "solid Ba₂ZnSe₃ from the Materials Project", "solid La₂O₂Se from the Materials Project"]}}, "structure": {"cell": {"a": 4.091, "c": 12.048}, "sites": [["Ba", "1a", 0, 0, 0], ["Sr", "1b", "1/3", "2/3", 0.4996], ["Zn", "1c", "2/3", "1/3", 0.2891], ["Zn", "1c", "2/3", "1/3", 0.7716], ["O", "1c", "2/3", "1/3", 0.4456], ["O", "1c", "2/3", "1/3", 0.9285], ["Se", "1a", 0, 0, 0.6974], ["Se", "1b", "1/3", "2/3", 0.2145]], "relaxed_in": "r²SCAN", "starting_structure": "a calculated one from the Open Quantum Materials Database"}, "ground_state": {"method": "r²SCAN", "program": "our DFT code", "energy_above_hull_meV_per_atom": 24, "magnetic_order": "none"}, "notes_on_the_results": {"notes": ["Aligned by the mean electrostatic potential, HSE06's valence-band top lies 0.39 eV below r²SCAN's, and its conduction-band bottom 0.18 eV above r²SCAN's, whose gap is 2.57 eV with the supercell's settings. Unless it is said below, a deep level stays put while those edges move, so its depth changes by that edge's shift.", "The level (+1/0) is shallow: no deeper state of its electron was found by a search that began in PBEsol, and a hydrogen-like model with a calculated band mass of 0.22 free-electron masses binds it by roughly 0.026 eV.", "At a charge of +1, it has 3 O at 2.31 Å and 4 Se at 3.32 to 3.41 Å, where Sr had 3 O at 2.45 Å and 4 Se at 3.36 to 3.43 Å.", "These energies put the crystal 24 meV per atom above its competing phases of other formulas, which is within the functional's error, so it is taken as level with them, which narrows the chemical potentials' range or fixes them.", "Where La has a partly filled d or f shell, its levels are less sure, since r²SCAN misplaces such a shell. At a charge of −1 the extra electrons spread widely from each of the search's usual starting structures that settled in PBEsol, whose conduction band lies too low. So four distorted starting structures were relaxed again at a k-point where that band lies 0.79 eV higher. The lowest structure that kept those electrons localised was relaxed in r²SCAN at the usual k-point, and kept them there too.", "With the Fermi level at the valence-band top, the formation energy is 5.05 eV at a charge of −1. By these runs that charge is never stable, and in a larger cell the defect may not keep it.", "O₂ is taken as no richer than at 1000 K and 1 bar, and all else is at 0 K. With the Fermi level less than 2.11 eV above the valence-band top its energy is below zero, so it would form until it had pushed the Fermi level back.", "Only the nearest neighbours are listed, so longer bonds may be left out. HSE06 often makes so wide a gap too narrow, by a few tenths of an eV or, in the widest, by over 2 eV, so levels may lie further from one edge or both than is given, and one just inside the true gap may be missed. The edges' error also passes into the formation energies of charged states, and of those with a shallow or localised carrier."], "on_the_method": {"known_error": "Twenty donors' levels were 0.15 eV from measured ones on average, but the seven deeper than 0.1 eV were 0.4 off and the worst 1.4; formation energies were 0.5 eV off for Schottky and Frenkel pairs, nearly all in halides, and a like calculation of neutral oxygen vacancies was 0.8 eV off."}}, "run_times": {"this_property": ["Our DFT code, r²SCAN single point (8 atoms, 72 k-points): 9 s on 4 vCPUs (AMD EPYC).", "Our DFT code, HSE06 single point (8 atoms, 72 k-points): 26 s on 16 vCPUs (AMD EPYC).", "Our DFT code, r²SCAN single point with band energies (8 atoms, 144 k-points, bands at 4 k-points): 9 s on 4 vCPUs (AMD EPYC).", "Our DFT code, r²SCAN DFPT Γ-point phonons, permittivity and Born charges with their ground state (8 atoms, 144 k-points, further k-points of its own for the field's response): 45 s on 16 vCPUs (AMD EPYC).", "pydefect, finite-size charge corrections, 13 runs: 2 to 4 s each on 4 vCPUs, summing to 38 s.", "Its runs, timed or not, include those on the perfect crystal, and any on an element, but not those behind its hull of competing phases."]}}